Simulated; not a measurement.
{"formula": "TiBr3", "space_group": "P6_3/mcm", "property": "dielectric response", "method": {"name": "r²SCAN+U+rVV10 (U = 1.4 eV on Ti) finite displacements for the vibrations and the Born charges, by forces and Berry phases, and HSE06 perturbation theory for the electronic permittivity, at 0 K, in its magnetic order and averaged over that order's domains", "program": "dft", "known_error": "In our tests of this method on magnetic insulators in which HSE06 gave a value, most of them with a U, the electronic permittivity was typically 5% from the measured one (12 crystals, whose mean errors reached 10%), and the static one typically 7% (15, many measured at room temperature, whose mean errors reached 21%), but no tested crystal was made of layers or chains."}, "notes": ["Perturbation theory here doesn't take r²SCAN with spin, so the electronic permittivity is HSE06's, on the same structure.", "The indices and the reflectance, at normal incidence, hold well below the gap and above the vibrations, and the polarisability is by Clausius and Mossotti's relation. A single permittivity is a mean over directions, and the single index and the reflectance follow from the mean electronic permittivity. The principal indices are listed lowest first, and the birefringence is their spread.", "Tensors have x along a and y in the plane of a and b, and a Born tensor is that of the atom at its site's listed position, with a row for each direction of the field.", "The listed frequencies are harmonic, at Γ and transverse, with each degenerate set given once. Stability away from Γ wasn't calculated.", "The remaining notes are on the crystal's structure and ground state.", "In our tests on five chlorides and bromides, the gap in r²SCAN with a U was up to 1.5 eV too narrow.", "r²SCAN+U+rVV10 can choose the wrong magnetic order, or give one to a crystal that really has none.", "A U can give moments to a compound with one d electron that really has none, as it does the metal SrVO₃, and VO₂, whose ions really pair."], "caution": "The crystal's structure or ground state is in some doubt; see the notes after the results.", "values": {"static_permittivity": 6.4, "electronic_permittivity": 4.05, "ionic_permittivity": 2.34, "refractive_index": 2.01, "principal_refractive_indices": [1.888, 1.888, 2.242], "birefringence": 0.354, "reflectance_below_the_gap": 0.113, "electronic_polarisability_Å3_per_formula_unit": 14.0, "static_permittivity_tensor": [[4.35, 0, 0], [0, 4.35, 0], [0, 0, 10.5]], "electronic_permittivity_tensor": [[3.57, 0, 0], [0, 3.57, 0], [0, 0, 5.03]], "born_charges_e": [{"site": "Ti", "mean": 3.04, "tensor": [[2.29, 0, 0], [0, 2.29, 0], [0, 0, 4.52]]}, {"site": "Br", "mean": -1.01, "tensor": [[-1.22, 0, 0], [0, -0.31, 0], [0, 0, -1.51]]}], "infrared_active_frequencies_cm-1": [98, 200, 289], "permittivity_that_each_adds": [0.06, 1.82, 0.47], "other_optical_frequencies_cm-1": [49, 73, 86, 94, 101, 135, 160, 168, 194, 197, 291], "highest_polar_longitudinal_frequency_cm-1": 316}, "structure": {"cell": {"a": 6.584, "c": 6.174}, "sites": [["Ti", "2b", 0, 0, 0], ["Br", "6g", 0.315, 0, 0.25]], "relaxed_in": "r²SCAN+U+rVV10 (U = 1.4 eV on Ti)", "starting_structure": "a calculated one from the Materials Cloud three-dimensional crystals database, as copied in the data set Massive Atomic Diversity"}, "ground_state": {"method": "r²SCAN+U+rVV10", "program": "dft", "energy_above_hull_meV_per_atom": 20, "magnetic_order": "antiferromagnetic"}, "notes_on_the_results": {"notes": ["Of the 2.34 that the ions add to the mean permittivity, 1.82 comes from the vibration at 200 cm⁻¹ (kinetic energy 83% Ti and 17% Br) and 0.47 from that at 289 cm⁻¹ (73% Ti and 27% Br). The polar vibrations' mean frequency, weighted by what each adds and taken over inverse squares, is 211 cm⁻¹. That leaves out those under 200 cm⁻¹, which together add only 0.06.", "The lowest optical vibration's kinetic energy is 100% Br, and the highest one's 80% Ti and 20% Br.", "The structure's symmetry forbids piezoelectricity.", "For comparison, the crystal was relaxed again and calculated wholly in PBEsol, with a U of 4 eV on Ti, without dispersion forces. Its volume there is 9.9% larger. Its gap on the k-mesh is then 2.51 eV. That gives a mean electronic permittivity of 3.73 and a static one of 5.42, with the lowest vibration at 23 cm⁻¹. That relaxation, and any run in PBEsol with phonons or Berry phases, count in this record's times, but not in its values.", "The remaining notes are on the crystal's structure and ground state.", "The crystal lies 20 meV per atom above another structure of this formula, a measured one (COD 1535702) in space group P-1."]}, "run_times": {"this_property": ["r²SCAN+U+rVV10 finite-difference Γ-point phonons with their ground state (16 atoms, 36 k-points, spin-polarised): 3.0 min on 16 vCPUs (AMD EPYC).", "r²SCAN+U+rVV10 single point with Berry-phase polarisation, 10 runs (16 atoms, 75 k-points, spin-polarised): 9 to 47 s each on 16 vCPUs (AMD EPYC), summing to 5.5 min.", "HSE06 single point (16 atoms, 12 k-points, spin-polarised): 3.9 min on 16 vCPUs (AMD EPYC).", "HSE06 DFPT permittivity and Born charges with their ground state (16 atoms, 12 k-points, further k-points of its own for the field's response, spin-polarised): 2.5 min on 32 vCPUs (AMD EPYC).", "PBEsol+U single point, 4 runs (16 atoms, spin-polarised): from 5 s (12 k-points, light settings) to 7 s (24 k-points) on 4 vCPUs (AMD EPYC), summing to 24 s.", "PBEsol+U search for the lowest filling of the orbitals, 2 runs (16 atoms, 8 k-points, spin-polarised, light settings): 4 to 36 s each on 4 vCPUs (AMD EPYC).", "PBEsol+U relaxation, 2 runs (16 atoms, spin-polarised): 12 s (72 k-points, 2 steps) and 16 s (24 k-points, 7 steps) on 16 vCPUs (AMD EPYC).", "PBEsol+U single point with band energies, 3 runs (16 atoms, 72 k-points, spin-polarised): from 8 s (bands at 8 k-points) to 23 s (bands at 58 k-points) on 16 vCPUs (AMD EPYC), summing to 48 s.", "PBEsol+U DFPT Γ-point phonons, permittivity and Born charges with their ground state (16 atoms, 36 k-points, 144-point k-mesh for the field's response in a reduced basis, spin-polarised): 10 min on 16 vCPUs (AMD EPYC).", "Together these used 7.7 vCPU-hours."]}}